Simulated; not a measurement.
{"title": "Diffusion of Pt through IrO₂, by Ir vacancies", "series": ["Guests in IrO₂, on the Ir site", "Pt in conducting borides, oxides and phosphides, on a metal's site"], "method": "Plane-wave PAW DFT in our DFT code, in a neutral periodic cell of the ideal crystal, of fixed size, at 0 K, with no zero-point energy or spin–orbit coupling. The learned potential PET-MAD-S 1.6 proposed starting structures, and gives none of the values. r²SCAN relaxed them with quicker settings: a 2×2×2 k-mesh, a smearing of 0.2 eV, coarser grids, larger cores for a host's late metals, and plane waves that fade out around 390 eV. r²SCAN's energies are single points at those structures, on a 5×5×5 mesh (interpolated from a coarser one) with that cutoff at 570 eV and a search for lower electronic and magnetic states, and are extrapolated from a smearing of 0.1 eV to none. PBEsol, RPBE and optB86b-vdW gave single points on the coarse mesh, with spin only where r²SCAN has moments and with those structures stretched to each one's own lattice, and take r²SCAN's correction for the mesh.", "search": "The potential found 20 forms and tried 118 paths between them. r²SCAN then made 24 relaxations, screened the saddles that could matter by single points, and made 24 climbing-image elastic bands, from bent starts. No saddle's vibrations were calculated. The search allows one vacancy, within 5.7 Å of the guest, and at most one host atom on a wrong site, so it leaves out clusters of vacancies. This is diffusion through the perfect lattice, while in a real film grain boundaries are often much faster.", "definitions": "The migration barrier is the highest saddle of the lowest path found on which the guest can travel without end, over the defect's lowest form. The pair has to travel as a whole, so the vacancy must also get round the guest, or leave it and come back. A binding energy is positive where the two attract. The activation energies are the highest saddle over the lone guest on its site, with and without the cost of making the vacancy, and hold at low temperature while few guests are paired. But where a vacancy costs less than the binding energy, most guests on these sites are paired in equilibrium, so the one with equilibrium vacancies counts from the pair, and equals the migration barrier. Clusters aren't allowed for. A guest that prefers another sort of site has to pay that difference too. A removed host atom goes to a reservoir at either of two limits. Each is where the host meets that pure element (face-centred cubic Ir; O₂ gas) or, if that comes first, where the other element's vacancies cost nothing. Each method has its own limits, which are named as in r²SCAN. These are outer bounds, which ignore antisites, the host's other compounds and any that the guest would form. A relaxation volume is by how much the defect would swell the crystal at a fixed shape (which the bulk modulus also assumes), and directions are on the conventional cell's three axes.", "known_errors": "Against measurements, the main method's activation energies with equilibrium vacancies, taken at a pure element's chemical potential or midway between the two and not at these records' narrower limits, were 51% off on average (2.25 eV, and at worst 101% too high, for Mo in MoSi₂) for 10 cases in TiC, ZrC, NbC, NiAl, MoSi₂, TiSi₂, CoSi₂ and TiN, and 9 were too high. That misses our mark for the values. The other functionals erred alike. The cell's size and the search's limits explain a part. The rest, which wasn't tested, is probably that real samples are off stoichiometry, and diffuse by clusters of defects or along boundaries. So diffusion in a real film may be many decades faster. The barrier wasn't checked apart from the other terms. In tests, a final mesh 1.6 times as dense moved 9 barriers by 0.01 eV on average (0.4% of their size, and 0.03 eV at most), and 21 vacancies' formation energies by 0.03 eV on average (1.4% of their size, and 0.13 eV at most). Cells of twice the size moved 14 barriers by 0.09 eV on average (3.0% of their size, and 0.39 eV at most), and 12 vacancies' formation energies by 0.07 eV on average (2.3% of their size, and 0.29 eV at most). VASP in our DFT code's place moved 7 barriers by 0.01 eV on average (0.3% of their size, and 0.02 eV at most), and 4 vacancies' formation energies by 0.01 eV on average (0.3% of their size, and 0.02 eV at most). The search can miss a lower path or form. Of 53 routes that a test searched again, twice as hard and with other potentials, 4 ended with a saddle or a resting form over 0.1 eV lower, and 2 with one that much higher, by up to 23% of the barrier. Binding energies are less sure in proportion. The denser mesh moved 7 of them by 0.03 eV on average (9% of their size, and 0.06 eV at most), and the larger cells moved 10 by 0.04 eV (10%, and 0.14 eV at most).", "doubts": ["Some of these results are doubtful; see the notes after them."], "host": {"name": "IrO₂", "structure": "rutile", "space_group": "P4_2/mnm (136)", "r²SCAN lattice constants, Å": [4.488, 4.488, 3.161], "r²SCAN bulk modulus, GPa": 305, "supercell": "144 sites, at least 12.69 Å from their images", "formation energy, eV per atom": {"r²SCAN": -0.95, "PBEsol": -0.88, "RPBE": -0.61, "optB86b-vdW": -0.95}, "r²SCAN mean Bader charges, e": {"Ir": 1.86, "O": -0.93}, "r²SCAN chemical potentials, in eV from the pure elements'": {"Ir-rich": {"Ir": 0.0, "O": -1.43}, "O-rich": {"Ir": -2.86, "O": 0.0}}}, "values": {"migration barrier, eV": {"r²SCAN": 4.88, "PBEsol": 4.67, "RPBE": 4.05, "optB86b-vdW": 4.53}, "vacancy's formation energy, eV": {"against pure Ir": {"r²SCAN": 3.88, "PBEsol": 2.99, "RPBE": 2.2, "optB86b-vdW": 3.08}, "Ir-rich": {"r²SCAN": 3.88, "PBEsol": 2.99, "RPBE": 2.2, "optB86b-vdW": 3.08}, "O-rich": {"r²SCAN": 1.02, "PBEsol": 0.34, "RPBE": 0.38, "optB86b-vdW": 0.24}}, "activation energy with equilibrium vacancies, eV": {"Ir-rich": {"r²SCAN": 8.7, "PBEsol": 7.59, "RPBE": 6.2, "optB86b-vdW": 7.53}, "O-rich": {"r²SCAN": 5.84, "PBEsol": 4.93, "RPBE": 4.37, "optB86b-vdW": 4.69}}, "binding energy of the lowest pair, eV": {"r²SCAN": 0.06, "PBEsol": 0.08, "RPBE": 0.06, "optB86b-vdW": 0.08}, "activation energy at a fixed concentration of vacancies, eV": {"r²SCAN": 4.82, "PBEsol": 4.6, "RPBE": 4.0, "optB86b-vdW": 4.45}, "r²SCAN binding energy of a pair 5.49 Å apart, partly with the quicker settings, eV": 0.0, "the path's highest hop that moves the guest": {"in which": "the guest moves 2.4 Å", "its top over the lowest pair, eV": {"r²SCAN": 4.09, "PBEsol": 3.76, "RPBE": 3.24, "optB86b-vdW": 3.61}}, "directions": "That barrier is for travel in all three dimensions.", "agreement": "r²SCAN, PBEsol, RPBE and optB86b-vdW put the migration barrier from 4.05 to 4.88 eV, a spread of 17% of r²SCAN's value."}, "rates": {"about": "Each is log₁₀ of a rate in s⁻¹, as ν exp(−E/kT) with that functional's energy. ν is 4.7 THz, the frequency in a sine-shaped well of the limiting hop's r²SCAN height, length and mass. That leaves out the entropy and the number of equivalent hops, which can add two or more decades, and an error of 0.1 eV is 0.75 decades at 400 °C.", "one pair's passages over the highest saddle": {"100 °C": {"r²SCAN": -53.2, "PBEsol": -50.4, "RPBE": -42.1, "optB86b-vdW": -48.5}, "400 °C": {"r²SCAN": -23.9, "PBEsol": -22.3, "RPBE": -17.7, "optB86b-vdW": -21.2}, "800 °C": {"r²SCAN": -10.2, "PBEsol": -9.3, "RPBE": -6.4, "optB86b-vdW": -8.6}}}, "the lowest form, in r²SCAN": {"form": "The guest is on a site of Ir, 0.03 Å from its centre. Empty site: Ir (3.5 Å from the guest).", "guest's nearest atoms' distances, Å": {"O": [1.97, 1.98, 1.98, 1.99, 2.01, 2.05]}, "guest's Bader charge, e": 1.73, "guest's Bader volume, Å³": 12.3, "guest's moment, μB": 0.02, "relaxation volume, Å³": -3.2, "atoms around the guest (x y z from it, Å)": "O -0.84 0.84 1.58; O 1.41 1.39 -0.02; O -1.39 -1.41 -0.02; O 0.87 -0.87 1.56; O -0.86 0.86 -1.60; O 0.87 -0.87 -1.64; Ir 0.00 0.00 3.10; Ir 0.00 0.00 -3.19; O 3.10 -1.38 -0.04; O 1.38 -3.10 -0.04; O -3.13 1.37 -0.07; O -1.37 3.13 -0.07"}, "the highest saddle, in r²SCAN": {"on a hop in which": "an atom of Ir moves 1.72 Å", "guest's nearest atoms' distances, Å": {"O": [1.96, 2.0, 2.01, 2.01, 2.02, 2.04]}, "guest's Bader charge, e": 1.68, "guest's Bader volume, Å³": 12.4, "guest's moment, μB": 0.01, "relaxation volume, Å³": 2.2, "atoms around the guest (x y z from it, Å)": "O -1.37 -1.40 0.02; O 0.89 -0.83 -1.58; O 1.29 1.54 -0.05; O -0.88 0.87 -1.59; O 0.89 -0.82 1.62; O -0.84 0.91 1.63; Ir 0.46 2.98 0.87; Ir 0.02 0.04 -3.16; Ir 0.04 0.07 3.20; O -1.29 3.07 0.09; O 1.40 -3.07 0.02; O -3.10 1.44 0.02; O 3.14 -1.36 0.03"}, "path": {"about": "Energies here are r²SCAN's with the quicker settings, over form A, which is the lowest with the final ones. These hops can be repeated without end, and each round advances the guest by 2.24 Å along [0 1 0] on average.", "forms": {"A": {"energy, eV": 0.0, "form": "The guest is on a site of Ir, 0.03 Å from its centre. Empty site: Ir (3.5 Å from the guest)."}, "B": {"energy, eV": 2.3, "form": "The guest is on a site of Ir, 0.05 Å from its centre. Empty or shared sites: Ir (3.5 Å from the guest), Ir (4.5 Å from the guest). An atom of Ir (3.7 Å from the guest) lies off the sites, 1.84 Å from an atom of O."}, "C": {"energy, eV": 0.04, "form": "The guest is on a site of Ir, 0.0 Å from its centre. Empty site: Ir (4.5 Å from the guest)."}, "D": {"energy, eV": 4.51, "form": "The guest is on a site of Ir, 0.11 Å from its centre. Empty or shared sites: Ir (3.6 Å from the guest), Ir (4.6 Å from the guest). An atom of Ir (3.0 Å from the guest) lies off the sites, 1.79 Å from an atom of O."}, "E": {"energy, eV": 2.28, "form": "The guest is on a site of Ir, 0.06 Å from its centre. Empty or shared sites: Ir (3.5 Å from the guest), Ir (4.4 Å from the guest). An atom of Ir (3.7 Å from the guest) lies off the sites, 1.84 Å from an atom of O."}, "F": {"energy, eV": 0.15, "form": "The guest is on a site of Ir, 0.06 Å from its centre. Empty site: Ir (3.5 Å from the guest)."}, "G": {"energy, eV": 2.02, "form": "The guest lies off the sites, 1.21 Å from the nearest. Empty sites: Ir (1.2 Å from the guest), Ir (2.4 Å from the guest)."}}, "hops": [{"from": "A", "to": "B", "in which": "an atom of Ir moves 2.36 Å", "top, eV": 4.87}, {"from": "B", "to": "C", "in which": "an atom of Ir moves 1.26 Å", "top, eV": 3.16}, {"from": "C", "to": "D", "in which": "an atom of Ir moves 1.82 Å", "top, eV": 4.79}, {"from": "D", "to": "E", "in which": "an atom of Ir moves 1.72 Å", "top, eV": 4.92}, {"from": "E", "to": "F", "in which": "an atom of Ir moves 1.24 Å", "top, eV": 3.15}, {"from": "F", "to": "G", "in which": "the guest moves 2.4 Å", "top, eV": 4.09}, {"from": "G", "to": "A", "in which": "the guest moves 1.21 Å", "top, eV": 2.42}]}, "notes_on_the_results": {"doubts": ["The final run for another saddle fell 0.11 eV into another electronic or magnetic state, and the atoms weren't relaxed again."]}, "run_times": ["r²SCAN relaxation of the perfect supercell, in our DFT code (144 atoms): 59 s on 16 vCPUs (AMD EPYC).", "r²SCAN single points at the full cutoff, on the fine mesh with a search for lower electronic states, and on the coarse mesh, in our DFT code, 2 runs (143 to 144 atoms): 539 to 2,387 s each on 32 vCPUs (AMD EPYC).", "single points in PBEsol, RPBE, optB86b-vdW, in our DFT code, 2 runs (143 to 144 atoms): 159 to 240 s each on 8 vCPUs (AMD EPYC).", "relaxations of a reference crystal or molecule in each functional, in our DFT code, 8 runs (1 to 6 atoms): 8 to 46 s each on 8 vCPUs (AMD EPYC).", "a search for forms and paths with the learned potential PET-MAD-S 1.6, which only proposes structures (143 atoms): 3,329 s on 8 vCPUs (Intel Xeon).", "a stretch of the search for the lowest path, which is many r²SCAN relaxations and elastic bands, in our DFT code (143 atoms): 875 s on one H100.", "r²SCAN single points at the full cutoff, on the fine mesh with a search for lower electronic states, and on the coarse mesh, in our DFT code, 8 runs (143 to 144 atoms): 72 to 205 s each on one H100.", "single points in PBEsol, RPBE, optB86b-vdW, in our DFT code, 2 runs (143 to 144 atoms): 19 to 258 s each on one H100.", "a search for single sites' forms with the learned potential PET-MAD-S 1.6, which only proposes structures, 2 runs (143 to 144 atoms): 340 to 1,328 s each on 4 vCPUs (AMD EPYC).", "r²SCAN relaxations of one site, in our DFT code, 2 runs (143 to 144 atoms): 71 to 99 s each on 8 vCPUs (AMD EPYC)."]}